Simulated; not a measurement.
{"material": "a (111) superlattice of perovskite CaTiO₃ and CaHfO₃, with 2 and 2 planes of cations in turn, stress-free", "wanted": "its permittivity, soft modes and gap, as a capacitor's dielectric", "series": ["a (111) superlattice of perovskite CaTiO₃ and another oxide, with 2 and 2 planes of cations in turn, stress-free: that oxide changes", "a (111) superlattice of perovskite CaTiO₃ and CaHfO₃, stress-free: the number of planes of each changes"], "method": "Plane-wave PAW DFT in VASP 6.6.1 (a patched build, r10), at 0 K and without spin, in a neutral periodic cell, Ca₈Ti₄Hf₄O₂₄. It has a cutoff of 600 eV, mostly the GW potentials, a correction for Pulay stress, and 8 k-points, moved a quarter of a step off Γ. The learned potential PET-MAD searched for distortions from 34 shaken starts, and PBEsol relaxed its lowest 2 minima and went on from the lowest. Each functional relaxed the atoms and the lattice itself, and went on downhill wherever a vibration at Γ was unstable, alone or with a strain, whose stiffness was taken from the learned potential. So only distortions with this cell's period were tried. Force constants are by central differences: along all 117 directions in PBEsol, and along the soft and polar ones (17 in r²SCAN+rVV10 and 17 in the LDA) in the others, with PBEsol's between the rest. Optical permittivities and Born charges are by perturbation theory, which VASP doesn't have for meta-GGAs. So each permittivity that is labelled r²SCAN+rVV10 has that functional's structure and forces, but PBEsol's optical part and Born charges on that structure. For fields of 1 MV/cm, the atoms are relaxed at fixed strain under the field's forces on their zero-field Born charges, with the symmetry that the field leaves. Gaps are on a finer mesh through Γ. A hybrid's is for the r²SCAN+rVV10 structure, as PBEsol's gap there plus the hybrid's change from it on a coarse mesh. The dielectric-dependent hybrid is PBE0 with its share of exact exchange set to 1 over PBEsol's mean optical permittivity there.", "definitions": "Permittivities are relative and at fixed strain, for one domain with classical ions at 0 K, and have no part from moving walls, hopping defects or carriers. a, b and c are the conventional axes of the ideal perovskite structure, as this cell deforms them. Where it shears them, values along a, b and c are along the three perpendicular directions that lie nearest to them. A mean is a third of the trace. A numerical range is for every force constant being 0.1 eV/Å² stiffer or softer, and a permittivity is given as over a value where a direction that carries a dipole is too flat to resolve. The permittivity between two fields is the change in electric displacement over the change in field, each applied to the relaxed cell. An axis's soft mode is the lowest transverse vibration that gives at least a tenth of the ions' permittivity along it, or else the one that gives most. Where several give about a tenth, a slight change in the forces can change which that is. A negative frequency is an imaginary one. A polar distortion is one that allows a polarisation which the ions on their ideal sites wouldn't, and may be only a dopant's off-centring. Shifts are from the nearest ideal sites, less the anions' mean shift. Their polarisation has no part from the electrons, and includes that of the atoms that move around a dopant or vacancy, which isn't ferroelectricity. Space groups hold within 0.012 Å, and coordinations are Hoppe's effective ones. A cell's framework is the bonds of the cations on Ti's sites, up to 1.3 times each one's mean length. The cell counts as its phase while it keeps most of the ideal framework's bonds, gains few others, and keeps roughly its shape, so it may be tilted, distorted, or rebuilt around a dopant.", "known_errors": ["Against measurements, where the first method is judged by marks that were set beforehand. In these checks alone, a cell with any polar distortion counts as having a 1/ε of 0, since none of the measured crystals is ferroelectric.", "1/ε of titanates and KTaO₃ at room temperature, in r²SCAN+rVV10, PBEsol and the LDA: 5 values are off by a mean 46%, 61% and 32%, or with signs −43%, −61% and −12% (mark 20%). That misses. Scored again afterwards, with each polar cell's own permittivity: 5 values are off by a mean 36%, 42% and 32%, or with signs −33%, −41% and −12%.", "1/ε of rutile, titanates and BaZrO₃ under 50 K, in r²SCAN+rVV10, PBEsol and the LDA: 6 values are off by a mean 32%, 49% and 31%, or with signs −27%, −49% and −2.7% (mark 20%). That misses.", "1/ε between undoped oxides or their axes, in r²SCAN+rVV10, PBEsol and the LDA: 20 changes are off by 23%, 24% and 26% of their mean size (mark 50%); the sign is right in 20, 20 and 20 of 20 (mark 80%). That passes. Scored again afterwards, with each polar cell's own permittivity: 20 changes are off by 24%, 26% and 26% of their mean size; the sign is right in 20, 19 and 20 of 20.", "Whether a crystal, alloy or strained film is ferroelectric when cold, in r²SCAN+rVV10, PBEsol and the LDA: it's right in 17, 15 and 17 of 19 (mark 80%). That passes.", "SrTiO₃'s permittivity between ±1 MV/cm at room temperature, from a fit that is probably extrapolated, and which of two directions in rutile a field lowers more, in r²SCAN+rVV10, PBEsol and the LDA: 1 value is off by 39%, 54% and 17%, or with signs 39%, 54% and 17% (mark 30%); the sign is right in 1, 1 and 1 of 1 (mark 100%). That misses.", "Undoped oxides' soft modes at room temperature, in r²SCAN+rVV10, PBEsol and the LDA: 11 values are off by a mean 17%, 27% and 15%, or with signs −14%, −27% and −9% (mark 15%). That misses.", "Undoped oxides' lattice constants at room temperature, in r²SCAN+rVV10, PBEsol and the LDA: 12 values are off by a mean 0.2%, 0.3% and 1.2%, or with signs −0.2%, −0.3% and −1.2% (mark 0.5%). That passes.", "Undoped oxides' optical permittivity, which for the first method is PBEsol's on its structure, in r²SCAN+rVV10, PBEsol and the LDA: 7 values are off by a mean 15%, 16% and 15%, or with signs 15%, 16% and 15% (mark 10%). That misses.", "Undoped oxides' gaps, mostly optical ones, in HSE06, the dielectric-dependent hybrid, r²SCAN+rVV10, PBEsol and the LDA: 18 values are off by a mean 8%, 6%, 29%, 42% and 40%, or with signs −2.6%, 3.0%, −29%, −42% and −40% (mark 10%); 11 changes are off by 38%, 20%, 38%, 48% and 43% of their mean size (mark 50%); the sign is right in 10, 11, 10, 9 and 10 of 11 (mark 80%). That passes.", "No superlattice has a check against measurements.", "Undoped CaTiO₃'s permittivity in r²SCAN+rVV10 is about 290 to 590 along its axes, against a measured 170 at room temperature (quoted by Železný and others).", "A ferroelectric cell's permittivity is that of one frozen domain. So a dopant or strain that makes it more polar can lower it here, and yet raise it at room temperature, by bringing the Curie point nearer. No such permittivity has a check against measurements.", "A finer k-mesh moved a soft mode's force constant by up to 0.1 eV/Å² in rutile, anatase and SrTiO₃, which is about 3% of a permittivity of 100, and 30% of one of 1,000. Equivalent axes can differ by as much. Four cases were repeated whole on finer meshes, which moved their gaps by under 1%.", "In the first 63 repeats in Quantum ESPRESSO, with other potentials, PBEsol's 1/ε differed by a median 3%. Soft crystals differed more: KTaO₃'s permittivity was about 330 here and 2,500 there, and BaO's 109 and 75.", "The learned potential slightly favours polar forms. Of the first 135 cells that were searched again from another seed, two ended lower, by 1 and 4 meV per formula unit. "], "static_permittivity_normal_to_the_layers": {"r²SCAN+rVV10": 52.4, "PBEsol": 60.5, "LDA": 50.6}, "static_permittivity_along_a_b_c": {"r²SCAN+rVV10": [62.3, 62.3, 70.0], "PBEsol": [72.3, 72.3, 83.6], "LDA": [54.2, 54.2, 63.8]}, "mean_static_permittivity": {"r²SCAN+rVV10": 64.9, "PBEsol": 76.1, "LDA": 57.4}, "principal_static_permittivities": {"r²SCAN+rVV10": [51.8, 68.8, 74.1], "PBEsol": [59.7, 79.2, 89.2], "LDA": [49.4, 57.4, 65.4]}, "optical_permittivity_along_a_b_c": {"PBEsol on the r²SCAN+rVV10 structure": [5.27, 5.27, 5.23], "PBEsol": [5.27, 5.27, 5.23], "LDA": [5.3, 5.3, 5.26]}, "normal to the layers": {"static_permittivity's_numerical_range": {"r²SCAN+rVV10": [50.5, 54.7], "PBEsol": [57.7, 63.8], "LDA": [48.7, 52.9]}, "permittivity_between_fields_of_±1_MV_per_cm": {"r²SCAN+rVV10": 52.2, "PBEsol": 60.1, "LDA": 50.3}, "polarisation_gained_in_each_field_uC_per_cm2": {"r²SCAN+rVV10": [4.57, 4.5], "PBEsol": [5.24, 5.23], "LDA": [4.39, 4.33]}, "energy_stored_in_each_field_J_per_cm3": {"r²SCAN+rVV10": [2.28, 2.23], "PBEsol": [2.6, 2.6], "LDA": [2.19, 2.15]}}, "soft_mode_along_a_b_c_per_cm": {"r²SCAN+rVV10": [121, 121, 96], "PBEsol": [114, 114, 90], "LDA": [126, 126, 95]}, "its_share_of_the_ions'_permittivity": {"r²SCAN+rVV10": [0.21, 0.21, 0.13], "PBEsol": [0.23, 0.23, 0.16], "LDA": [0.12, 0.12, 0.14]}, "the_cell's_lowest_and_highest_optical_vibration_per_cm": {"PBEsol": [88, 811]}, "gap_eV": {"r²SCAN+rVV10": 3.31, "PBEsol": 2.91, "LDA": 2.91, "HSE06": 4.51, "dielectric-dependent hybrid": 4.68}, "dielectric-dependent_hybrid's_share_of_exact_exchange": 0.19, "space_group": {"r²SCAN+rVV10": "Pc, barely polar", "PBEsol": "Pc, barely polar", "LDA": "Pc, barely polar"}, "a_b_c_A": {"r²SCAN+rVV10": [3.9, 3.9, 3.887], "PBEsol": [3.897, 3.897, 3.883], "LDA": [3.861, 3.861, 3.844]}, "angles_deg": {"r²SCAN+rVV10": [89.8, 89.8, 91.5], "PBEsol": [89.8, 89.8, 91.6], "LDA": [89.8, 89.8, 91.7]}, "volume_per_formula_unit_A3": {"r²SCAN+rVV10": 59.11, "PBEsol": 58.95, "LDA": 57.27}, "mean_polar_shift_of_Ti_along_a_b_c_A": {"r²SCAN+rVV10": [0.008, 0.008, -0.018], "PBEsol": [0.007, 0.007, -0.015], "LDA": [0.007, 0.007, -0.018]}, "polarisation_of_the_ions'_shifts_by_formal_charges_uC_per_cm2": {"r²SCAN+rVV10": 0.1, "PBEsol": 0.3, "LDA": 0.4}, "mean_angle_at_the_anions_that_join_octahedra_deg": {"r²SCAN+rVV10": 149.8, "PBEsol": 149.4, "LDA": 148.6}, "what_explains_them_in_r²SCAN+rVV10": {"by_element": {"Ca": {"mean_bond_A": 2.45, "shortest_bond_A": 2.301, "coordination": 7.0, "largest_shift_A": 0.35, "mean_PBEsol_born_charge_along_a_b_c_e": [2.44, 2.44, 2.39]}, "Ti": {"mean_bond_A": 1.971, "shortest_bond_A": 1.935, "coordination": 6.0, "largest_shift_A": 0.03, "mean_PBEsol_born_charge_along_a_b_c_e": [6.37, 6.37, 6.4]}, "Hf": {"mean_bond_A": 2.064, "shortest_bond_A": 2.044, "coordination": 6.0, "largest_shift_A": 0.03, "mean_PBEsol_born_charge_along_a_b_c_e": [6.07, 6.07, 6.0]}, "O": {"largest_shift_A": 0.66, "mean_PBEsol_born_charge_along_a_b_c_e": [-2.89, -2.89, -2.86]}}, "framework's_bonds": {"ideal": 48, "lost": 0, "new": 0}, "valence_edge": {"over_the_mean_potential_at_the_oxygen_cores_eV": 121.7, "elements'_shares": {"O": 0.93}}, "conduction_edge": {"over_the_mean_potential_at_the_oxygen_cores_eV": 125.01, "elements'_shares": {"Ti": 0.84, "Hf": 0.07, "O": 0.07}}}, "changes": {"from": "perovskite CaTiO₃, stress-free", "1000 over the mean static permittivity": {"r²SCAN+rVV10": 13.4, "PBEsol": 12.9, "LDA": 12.2, "methods_agree_on_the_sign": "yes", "note": "In PBEsol this change is only an estimate, since a direction in the cell that it's compared with is too flat to resolve. With a force constant of 0.02 eV/Å² there, 1000 over that cell's permittivity is 0.2, but it could be from 0 to 0.9."}, "the gap, in eV": {"r²SCAN+rVV10": 0.47, "PBEsol": 0.48, "LDA": 0.49, "HSE06": 0.54, "dielectric-dependent hybrid": 0.82, "methods_agree_on_the_sign": "yes"}}, "r²SCAN+rVV10_structure": {"cell_A": [[3.95, -3.95, 0.0], [3.86, 3.86, 7.785], [-3.839, -3.839, 7.763]], "fractional_positions": {"Ca": "0.4546 0.0112 0.4993; 0.5530 0.2555 0.7407; 0.0454 0.0112 0.9993; 0.9470 0.2555 0.2407; 0.0501 0.4773 0.5119; 0.9544 0.7564 0.7482; 0.4499 0.4773 0.0119; 0.5456 0.7564 0.2482", "Ti": "0.9989 0.1261 0.6218; 0.0017 0.3738 0.8736; 0.5011 0.1261 0.1218; 0.4983 0.3738 0.3736", "Hf": "0.5003 0.6228 0.6284; 0.5000 0.8768 0.8760; 0.9997 0.6228 0.1284; 0.0000 0.8768 0.3760", "O": "0.0291 0.0537 0.4550; 0.1988 0.9599 0.7448; 0.9772 0.2126 0.7830; 0.7139 0.0046 0.6986; 0.4709 0.0537 0.9550; 0.3012 0.9599 0.2448; 0.7861 0.0046 0.1986; 0.5228 0.2126 0.2830; 0.2951 0.2486 0.5417; 0.7867 0.2904 0.4970; 0.4709 0.5381 0.4529; 0.2904 0.4447 0.7542; 0.8046 0.4943 0.7060; 0.5363 0.6944 0.8088; 0.2049 0.2486 0.0417; 0.0291 0.5381 0.9529; 0.2096 0.4447 0.2542; 0.9637 0.6944 0.3088; 0.2020 0.7529 0.5553; 0.7133 0.2904 0.9970; 0.6954 0.4943 0.2060; 0.6955 0.8059 0.5029; 0.2980 0.7529 0.0553; 0.8045 0.8059 0.0029"}}, "run_times": ["a search with the learned potential PET-MAD, 3 runs (20 to 40 atoms): 56 to 145 s each on 16 vCPUs (AMD EPYC, Intel Xeon).", "PBEsol relaxation in VASP, 3 runs (40 atoms): 370 to 467 s each on 32 vCPUs (AMD EPYC, Intel Xeon).", "PBEsol forces on displaced atoms in VASP, 7 runs (40 atoms): 1,212 to 2,450 s each on 32 vCPUs (AMD EPYC, Intel Xeon).", "r²SCAN+rVV10 relaxation in VASP (40 atoms): 1,038 s on 32 vCPUs (Intel Xeon).", "PBEsol permittivity and Born charges by perturbation theory in VASP, 2 runs (40 atoms): 1,937 to 3,098 s each on 32 vCPUs (AMD EPYC, Intel Xeon).", "r²SCAN+rVV10 forces on displaced atoms in VASP, 4 runs (40 atoms): 934 to 1,773 s each on 32 vCPUs (AMD EPYC, Intel Xeon).", "r²SCAN+rVV10 relaxation under constant forces in VASP, 2 runs (40 atoms): 1,096 to 1,350 s each on 32 vCPUs (AMD EPYC, Intel Xeon).", "r²SCAN+rVV10 levels on a fine mesh in VASP (40 atoms): 599 s on 32 vCPUs (Intel Xeon).", "PBEsol relaxation under constant forces in VASP, 2 runs (40 atoms): 324 to 327 s each on 32 vCPUs (AMD EPYC, Intel Xeon).", "PBEsol levels on a fine mesh in VASP, 2 runs (40 atoms): 361 to 666 s each on 32 vCPUs (AMD EPYC, Intel Xeon).", "LDA relaxation in VASP (40 atoms): 530 s on 32 vCPUs (AMD EPYC).", "LDA forces on displaced atoms in VASP, 2 runs (40 atoms): 634 to 964 s each on 32 vCPUs (Intel Xeon).", "LDA permittivity and Born charges by perturbation theory in VASP (40 atoms): 3,009 s on 32 vCPUs (Intel Xeon).", "LDA relaxation under constant forces in VASP, 2 runs (40 atoms): 365 s each on 32 vCPUs (AMD EPYC).", "LDA levels on a fine mesh in VASP (40 atoms): 700 s on 32 vCPUs (AMD EPYC).", "HSE06 single point in VASP, 3 runs (20 to 40 atoms): 391 to 1,751 s each on 32 vCPUs (AMD EPYC).", "dielectric-dependent hybrid single point in VASP (40 atoms): 2,293 s on 32 vCPUs (AMD EPYC).", "PBEsol relaxation in VASP, 4 runs (20 atoms): 103 to 194 s each on 16 vCPUs (AMD EPYC, Intel Xeon).", "PBEsol forces on displaced atoms in VASP, 4 runs (20 atoms): 459 to 638 s each on 16 vCPUs (AMD EPYC, Intel Xeon).", "r²SCAN+rVV10 relaxation in VASP, 2 runs (20 atoms): 630 to 703 s each on 16 vCPUs (AMD EPYC).", "PBEsol permittivity and Born charges by perturbation theory in VASP, 2 runs (20 atoms): 519 to 872 s each on 16 vCPUs (AMD EPYC).", "r²SCAN+rVV10 forces on displaced atoms in VASP, 5 runs (20 atoms): 498 to 1,066 s each on 16 vCPUs (AMD EPYC, Intel Xeon).", "LDA relaxation in VASP, 2 runs (20 atoms): 141 to 231 s each on 16 vCPUs (AMD EPYC).", "LDA forces on displaced atoms in VASP, 4 runs (20 atoms): 151 to 623 s each on 16 vCPUs (AMD EPYC).", "PBEsol levels on a fine mesh in VASP, 2 runs (20 atoms): 107 to 204 s each on 16 vCPUs (AMD EPYC, Intel Xeon)."]}